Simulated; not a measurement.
{"formula": "La3In3AlGe2", "space_group": "P-62m", "property": "relaxed structure and formation energy", "method": {"name": "r²SCAN", "program": "dft", "known_error": "On alloys and other crystals with few anions or none in our tests, it missed measured formation enthalpies by 0.05 eV per atom and volumes by 1.5% on average. Its competing phases and elements may have used any of our builds. Put on one zero, their energies agreed within 0.13 meV per atom in nine of ten, but about one magnetic run in fifty ended in another state."}, "notes": ["A learned potential took the relaxation's first steps, and DFT finished it. No distortion of lower symmetry was looked for, except any that an order of spins or orbitals brings, so the crystal may be unstable against one.", "The hull is built from a list of measured and predicted phases of these elements, in the same method. Most of those were relaxed by a learned potential and then loosely by DFT, which in a few left the potential's cell as it was.", "The states at the Fermi level are averaged over about 0.1 eV.", "Our list of phases has no other structure of this formula, so none was compared."], "values": {"formation_energy_eV_per_atom": -0.679, "energy_above_hull_meV_per_atom": 75, "cohesive_energy_eV_per_atom": 4.05, "band_gap_eV": 0.0, "states_at_fermi_level_per_eV_per_atom": 0.38, "unenhanced_sommerfeld_coefficient_mJ_per_K2_per_mol_of_atoms": 0.89, "density_g_per_cm3": 6.76, "volume_Å3_per_atom": 25.48, "magnetic_order": "none", "dimensions_of_bonding": 3, "is_polar": false, "nearest_neighbours_Å": {"In–Al": 2.93, "In–Ge": 2.96, "La–Al": 3.1}, "neighbours": {"La": "1 Al at 3.10 Å, 4 Ge at 3.24 Å and 6 In (4 at 3.50 and 2 at 3.51 Å)", "In": "2 Al at 2.93 Å, 2 Ge at 2.96 Å, 2 In at 3.30 Å and 6 La (4 at 3.50 and 2 at 3.51 Å)", "Al": "6 In at 2.93 Å and 3 La at 3.10 Å", "Ge": "3 In at 2.96 Å and 6 La at 3.24 Å"}, "lowest_mixture_of_other_formulas": [{"formula": "LaAlGe", "space_group": "I4_1md", "share_of_atoms": 0.333, "formation_energy_eV_per_atom": -0.803, "structure_is_from": "the Materials Project"}, {"formula": "La2InGe2", "space_group": "P4/mbm", "share_of_atoms": 0.278, "formation_energy_eV_per_atom": -0.868, "structure_is_from": "the Materials Project"}, {"formula": "LaIn3", "space_group": "P6_3/mmc", "share_of_atoms": 0.222, "formation_energy_eV_per_atom": -0.598, "structure_is_by_analogy": true}, {"formula": "LaIn2", "space_group": "Imma", "share_of_atoms": 0.167, "formation_energy_eV_per_atom": -0.67, "structure_is_from": "the Materials Project"}], "energy_above_that_mixture_meV_per_atom": 75}, "structure": {"cell": {"a": 7.715, "c": 4.449}, "sites": [["La", "3f", 0.4018, 0, 0], ["In", "3g", 0.753, 0, 0.5], ["Al", "1a", 0, 0, 0], ["Ge", "2d", "1/3", "2/3", 0.5]], "relaxed_in": "r²SCAN", "before_relaxation": {"source": "a calculated one from the Alexandria database", "space_group": "P-62m", "cell": {"a": 7.777, "c": 4.425}, "sites": [["La", "3f", 0.4004, 0, 0], ["In", "3g", 0.7509, 0, 0.5], ["Al", "1a", 0, 0, 0], ["Ge", "2d", "1/3", "2/3", 0.5]]}}, "notes_on_the_results": {"notes": ["The formation energy is relative to double hcp La, tetragonal In, fcc Al and diamond Ge.", "No lower state came from starting with parallel or opposed spins."]}, "run_times": {"relaxation_and_ground_state": ["The learned potential PET-MAD, first guess at the structure, which DFT may not use (9 atoms): 11 s on 4 vCPUs (Intel Xeon).", "r²SCAN single point, 10 runs: from 9 s (9 atoms, 200 k-points, light settings) to 25 s (18 atoms, 100 k-points, spin-polarised, light settings) on 4 vCPUs (AMD EPYC), summing to 2.5 min.", "r²SCAN single point, 3 runs (18 atoms, spin-polarised, light settings): from 25 s (144 k-points) to 36 s (100 k-points) on 16 vCPUs (Intel Xeon), summing to 86 s.", "r²SCAN relaxation (9 atoms, 225 k-points, 5 steps): 21 s on 4 vCPUs (AMD EPYC).", "r²SCAN single point with band energies (9 atoms, 225 k-points, bands at 116 k-points): 7 s on 16 vCPUs (AMD EPYC).", "Together these used 37 vCPU-minutes."]}}